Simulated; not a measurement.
{"formula": "YGaS3", "space_group": "Ama2", "property": "point defect", "of": {"defect": "Ga on Y's site"}, "method": {"name": "r²SCAN+rVV10 supercell at one k-point, searched from several starting structures in PBEsol, corrected for its size, and set against HSE06's band edges", "program": "VASP 6.6.1, with our DFT code for the band edges and the permittivity, and pydefect 0.10.1 for the correction"}, "notes": ["Charges from +4 to −2 were calculated, in a supercell of 50 atoms whose images lie 10.0 Å apart. There, at one mean-value k-point, away from Γ, VASP relaxed 25 defect structures with PBEsol, and then, with r²SCAN+rVV10, the best at each charge that the defect held. A relaxation stops, often at its first step in the second functional, once it is predicted to gain under 4 meV more in the first or 8 meV in the second, and that gain is counted. One that runs out of steps may have up to 50 meV left. The size correction (after Kumagai and Oba) uses a static permittivity of 5.8 to 11.4 by axis.", "An electron that might trap itself beside it wasn't sought. Only the nearest neighbours are listed, so longer bonds may be left out.", "The remaining notes are on the crystal's structure and ground state.", "The gap in r²SCAN+rVV10 is typically 20 to 30% too narrow, by our tests."], "caution": "Some of these results are doubtful; see the notes after them.", "structure": {"cell": {"a": 3.861, "b": 20.722, "c": 6.328}, "sites": [["Y", "4b", 0.25, 0.1698, 0], ["Ga", "4b", 0.25, 0.3834, 0.0646], ["S", "4b", 0.25, 0.0713, 0.7063], ["S", "4b", 0.25, 0.2822, 0.2301], ["S", "4b", 0.25, 0.39, 0.7133]], "relaxed_in": "r²SCAN+rVV10", "starting_structure": "a calculated one from the Alexandria database"}, "values": {"stable_charges": null, "transition_levels": null, "formation_energy_with_fermi_level_at_valence_band_top_eV": null, "formation_energy_with_fermi_level_in_mid_gap_eV": null}, "ground_state": {"method": "r²SCAN+rVV10", "program": "our DFT code", "energy_above_hull_meV_per_atom": 63, "magnetic_order": "none"}, "notes_on_the_results": {"notes": ["The band edges are HSE06's, by our DFT code, 2.8 eV apart. Aligned by the mean electrostatic potential, HSE06's valence-band top lies 0.38 eV below r²SCAN+rVV10's, and its conduction-band bottom 0.24 eV above r²SCAN+rVV10's, whose gap is 2.22 eV with the supercell's settings. Unless it is said below, a deep level stays put while those edges move, so its depth changes by that edge's shift.", "The defect's levels aren't settled, since at a charge of +4, +3 and +2 the whole cell rearranged. Started from the same rearrangement, the perfect supercell gains nothing that matters in PBEsol, so the rearrangement is the defect's own, and reaches too far for this cell.", "The study goes on without counting those runs of the defect, so none of the numbers below is settled. As the Fermi level rises through the gap, the defect's charge goes from +1 to 0, then −1. (+1/0) lies 0.32 eV above the valence-band top and 2.53 eV below the conduction-band bottom: its hole traps itself on a single S (one with 3 Ga neighbours). That comes from the closed shell's own orbital, counted from the band edge, which avoids the self-interaction that spreads such a carrier. This level moves with that edge, so HSE06's shift is no part of its depth. This study doesn't try the perfect crystal, which may trap a hole as deeply by itself. (0/−1) lies 2.61 eV above the valence-band top and 0.23 eV below the conduction-band bottom.", "At a charge of 0, it has 6 S at 2.42 to 2.62 Å, where Y had 6 S at 2.66 to 2.76 Å. At a charge of −1, with one unpaired electron and 39% of the atoms' spin on one Ga, it has 6 S at 2.47 to 2.72 Å, where Y had 6 S at 2.66 to 2.76 Å. At a charge of +1 the defect has the trapped hole. 64% of its orbital is on one S, with 6% on another S nearby. The first S's 3 bonds to Ga, of 2.34 to 2.51 Å, lengthen by between 0.02 and 0.82 Å. The S moves 0.43 Å relative to those neighbours.", "Formation energy, not settled: 0.53 eV with the Fermi level in mid-gap (0.21 eV at the valence-band top and 0.30 eV at the conduction-band bottom), under the conditions of growth that favour the defect most, with chemical potentials, counted from the elements at 0 K, of −0.57 eV for Ga and −4.63 eV for Y, in equilibrium with solid Ga₂S₃ from the Materials Project and solid Y₃GaS₆ from the Materials Project. These energies put the crystal 63 meV per atom above its competing phases of other formulas, so it is taken as level with them, which narrows the chemical potentials' range or fixes them.", "At a charge of +1 the defect can capture an electron from the conduction-band bottom, which frees 2.53 eV. Its luminescence isn't settled, since its levels aren't, so these numbers are only for information. The atoms then move, by 5.9 amu^½ Å in mass-weighted distance, and give 0.67 eV to phonons, so the emission peaks at 1.85 eV. Of that relaxation, 0.15 eV is the correction for the cell's size, mostly for the ions' polarisation beyond it. The motion and its forces are only those within the cell. By the forces that set off that motion, the phonons' mean energy is 23 meV, and so the Huang–Rhys factor is 29. That makes the band 0.29 eV wide at half its height in the cold, and 0.45 eV at 300 K. The two states' parabolas cross 1.3 eV up, which is the classical barrier to capture without light. Any error in HSE06's gap passes into these energies.", "At a charge of +4, +3 and +2 at least one starting structure didn't settle, or rearranged the whole cell, and is left out.", "These further numbers aren't settled. States at a charge of +4, +3 and +2 aren't counted, since the whole cell rearranged. If they are counted, then by r²SCAN+rVV10's own states, at +4, +3, +2, 0, −1 and −2, without the trapped one, (+4/+2) lies 0.04 eV above the valence-band top, (+2/0) lies 0.07 eV above the valence-band top and the uncounted state at a charge of +3 misses being stable by 0.11 eV."], "on_the_method": {"known_error": "This sort of defect wasn't checked systematically, but donors' levels deeper than 0.1 eV were 0.4 eV from measured ones on average, and anion vacancies' 0.6 eV; formation energies were 0.5 eV off for Schottky and Frenkel pairs, nearly all in halides, and a like calculation of neutral oxygen vacancies was 0.8 eV off."}}, "run_times": {"this_property": ["Our DFT code, r²SCAN single point, 2 runs (10 atoms): 8 s (36 k-points) and 15 s (144 k-points) on 4 vCPUs (AMD EPYC).", "Our DFT code, r²SCAN single point with band energies, 2 runs (10 atoms, 36 k-points): 12 s (bands at 9 k-points) and 25 s (bands at 61 k-points) on 4 vCPUs (AMD EPYC).", "Our DFT code, HSE06 single point with band energies (10 atoms, 36 k-points, bands at 1 k-point): 29 s on 16 vCPUs (AMD EPYC).", "Our DFT code, r²SCAN single point with band energies (10 atoms, 72 k-points, bands at 4 k-points): 17 s on 4 vCPUs (Intel Xeon).", "Our DFT code, r²SCAN DFPT Γ-point phonons, permittivity and Born charges with their ground state (10 atoms, 60 k-points, further k-points of its own for the field's response): 22 s on 16 vCPUs (AMD EPYC).", "pydefect, finite-size charge corrections, 36 runs: 2 to 5 s each on 4 vCPUs (AMD EPYC), summing to 90 s.", "Its runs, timed or not, include those on the perfect crystal, and any on an element, but not those behind its hull of competing phases."]}}